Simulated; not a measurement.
{"kind": "the pinning of a ferroelectric domain wall by a point defect", "material": "HfO₂", "phase": "the polar orthorhombic phase (Pca2₁), with its long axis a, its polar and spacer layers of oxygen stacked along b, and its polar axis c. Its non-polar parent is taken as the cubic fluorite", "condition": "on its own relaxed lattice", "wall": "180° wall on (010), with the tetragonal pattern kept and the polar layers in register", "domains": "B is A under the operation (−a,b,−c) about a cation's site of the cubic fluorite. The tetragonal pattern is the oxygen columns' alternating shift along a.", "route": "As the wall moves, each oxygen stays within its own tetrahedron of cations.", "defect": "La in place of Hf, with a charge of −1", "site": "at (0, 0, 0) of the non-polar parent's cell", "method": "Plane-wave PAW DFT at 0 K, with no applied field and no zero-point energy, in our DFT code, whose builds are named with the runs below. The main method is r²SCAN+rVV10, on whose forces the structures were relaxed. The periodic cell has 216 sites and two walls, and is 45 Å long. Its vectors are held at the clean cell's, midway through a step. The defect repeats every 7.3 Å along the wall, one to 53 Å², and every energy is for that area. A uniform background balances its charge, with no correction. Its images make a charged sheet, whose field can attract a wall that is more polarisable than a domain. One wall was put at 4 places, 5.0 Å apart. At each, the defect began on its own site, wherever the switching had carried that, and its diffusion wasn't searched. Deep in a domain the defect lies 13.8 Å or more from either wall. Each time DFT relaxed it, the learned potential PET-MAD then relaxed 11 shaken copies, and DFT tried the lowest other forms that it found, and those from the wall's other places, if any. PET-MAD also relaxed up to 12 starts each time with one nearby oxygen moved by about 1 Å. DFT tried up to three low forms from those, and any like forms from the other places, short of a hop, which lowered none of the structures. A wall's stated distance leaves out any slide or lean of under a fifth of a step. At its lowest place, the host's moves and any empty site count from a clean cell whose wall lies only about there, which can shift them by 0.1 Å or more. A climbing elastic band joins each place to the next. It began on the clean wall's path, and on another too where PET-MAD found a lower one from other orders of the moving rows. The values in r²SCAN, PBEsol, LDA and HSE06 are single points on the main method's structures, stretched to each one's own lattice, which tend to agree better than separate relaxations would. At this wall the LDA can favour the form halfway through a step, where it usually has no point. So its barriers, which count from a band's ends, can lie far under its highest climbs, as they did by 21 to 69% in three alloys that are rich in Zr. Our DFT code's energies are on a shifted 2×2×1 k-mesh, at a cutoff of 540 eV (510 in HSE06). Its search for lower electronic states was on for each of those points, which were closed shells, without spin.", "numerical_checks": "For 55 cases in AlN, GaN and ZnO, a cell of 1.5 or 2 times the area, with longer columns, changed 54 bindings by 0.012 eV on average (7% of their mean size, and 0.15 eV at most, though some under 0.04 eV rose by half or more), and one by 0.22 eV, or 46% (GaN's N vacancy with a charge of +3, which took another form in the wider cell). But the barrier through the defect, less the clean wall's, fell in 46 of the 47 that have one, on average by about 100% of its mean size, and in nine enough to change its sign. For three defects in PbTiO₃, at 2.25 times the area, those two changes were 27% and 87%. For six at HfO₂'s Pbca wall, at twice the area, they were 7% and 104%, and for a charged vacancy the second changed sign. At another of HfO₂'s (010) walls three bindings fell by 8 to 38%, most for a charged vacancy that had held the wall partway through a step. So barriers, and such bindings, hold only for the cell that is named. Other walls of fluorites, and the niobates, hadn't been compared so. In 16 cases VASP's bindings on the same structures differed by 4% on average. Three times as many shaken copies changed none of 15 defects in AlN, HfO₂ and PbTiO₃ by over 1 meV, but shakes can miss a lower form altogether. Only fluorites can have had such starts, and the method says if they did. ", "series": ["The 180° wall on (010), with the tetragonal pattern kept and the polar layers in register, moving so that each oxygen stays within its own tetrahedron of cations, in HfO₂, on its own relaxed lattice, with a defect at (0, 0, 0) of the non-polar parent's cell, in a supercell of 216 sites, changing the defect", "The 180° wall on (010), with the tetragonal pattern kept and the polar layers in register, moving so that each oxygen stays within its own tetrahedron of cations, in HfO₂, with La in place of Hf, with a charge of −1, at (0, 0, 0) of the non-polar parent's cell, changing the biaxial strain", "The 180° wall on (010), with the tetragonal pattern kept and the polar layers in register, moving so that each oxygen stays within its own tetrahedron of cations, in HfO₂, with La in place of Hf, with a charge of −1, at (0, 0, 0) of the non-polar parent's cell, changing the cell's width", "The 180° wall on (010), with the tetragonal pattern kept and the polar layers in register, moving so that each oxygen stays within its own tetrahedron of cations, with La in place of a cation, with a charge of −1, at (0, 0, 0) of the non-polar parent's cell, in a supercell of 216 sites, changing the crystal"], "lab_check": "No measured wall energy, barrier or binding energy was found for HfO₂ or ZrO₂, so these values are unchecked. Of the first twelve 180° walls calculated in Hf₀.₅Zr₀.₅O₂, the main method's lowest is the one that is locally Pbca, which is the one that has been imaged (PMC8814215). That is a weak test, since earlier calculations agree. A preprint's line scans find more La at two of HfO₂'s walls than in the domains (arXiv:2603.15041), and our mark, set beforehand, was that La paired with a vacancy binds by over 0.05 eV at more than half of the walls. It does so at four of the six that were calculated, one of them by only 0.07 eV, and the other two give no binding, since the vacancy hops. That too is weak, as it tests only a sign, and our rule for telling a hop was settled after those runs.", "frame": "The wall lies in the xy plane, with the domain A above it and B below, and a step moves it upwards, so that B grows. From the non-polar parent, A's cations are shifted against its anions towards +x, and B's towards −x, and at a 90° wall both towards +z as well. A row is a line of atoms along x.", "meanings": "The binding energy is how far the lowest of the wall's places lies below the defect deep in the domain that it prefers. It's about zero or negative for a defect that repels the wall. The highest climb is the largest rise from any place to a later one as the wall passes, where steps beyond those calculated are taken to have the clean barrier.", "binding_energy_eV": {"r²SCAN+rVV10": 0.273, "r²SCAN": 0.244, "PBEsol": 0.246, "LDA": 0.29, "HSE06": 0.216}, "energy_deep_in_B_less_that_deep_in_A_eV": {"r²SCAN+rVV10": 0.0, "r²SCAN": 0.001, "PBEsol": 0.0, "LDA": -0.001, "HSE06": 0.002}, "clean_wall's_barrier_eV": {"r²SCAN+rVV10": 0.264, "r²SCAN": 0.282, "PBEsol": 0.234, "LDA": 0.191, "HSE06": 0.254}, "barrier_of_the_step_through_the_defect_upwards_and_downwards_eV": {"r²SCAN+rVV10": [0.071, 0.518], "r²SCAN": [0.075, 0.456], "PBEsol": [0.032, 0.429], "HSE06": [0.046, 0.39]}, "highest_climb_to_pass_the_defect_upwards_and_downwards_eV": {"r²SCAN+rVV10": [0.537, 0.71], "r²SCAN": [0.528, 0.651], "PBEsol": [0.48, 0.649], "LDA": [0.481, 0.719], "HSE06": [0.472, 0.587]}, "as_the_wall_passes": {"states": ["defect deep in A", "wall 8.8 Å below the defect", "top of band 1", "wall 3.8 Å below the defect", "top of band 2", "wall 1.3 Å above the defect", "top of band 3", "wall 6.2 Å above the defect", "defect deep in B"], "energies_eV": {"r²SCAN+rVV10": [0.0, 0.023, 0.437, 0.173, 0.244, -0.274, 0.019, -0.086, 0.0], "r²SCAN": [0.0, 0.022, 0.407, 0.137, 0.212, -0.244, 0.038, -0.078, 0.001], "PBEsol": [0.0, 0.02, 0.403, 0.151, 0.183, -0.246, 0.01, -0.085, 0.0], "LDA": [0.0, 0.021, 0.428, 0.201, 0.19, -0.291, -0.045, -0.104, -0.001], "HSE06": [0.0, 0.02, 0.371, 0.128, 0.174, -0.216, 0.029, -0.078, 0.002]}}, "in_r²SCAN+rVV10": {"clean_wall_energy_mJ_per_m2": 420, "single_domain": {"lattice_Å": {"a": 5.231, "b": 5.018, "c": 5.043}, "change_of_polarisation_as_the_wall_passes_by_Berry_phases_µC_per_cm2": 108.0}, "deep_in_A": {"La in place of Hf": {"distances_to_the_nearest_counter_ions_Å": [2.22, 2.31, 2.38, 2.4, 2.4, 2.44, 2.46, 3.01], "Bader_charge": 2.14}, "furthest_move_of_a_host_atom": "O, by 0.34 Å"}, "deep_in_B": {"La in place of Hf": {"distances_to_the_nearest_counter_ions_Å": [2.22, 2.31, 2.38, 2.4, 2.4, 2.44, 2.46, 3.01], "Bader_charge": 2.14}, "furthest_move_of_a_host_atom": "O, by 0.34 Å"}, "at_the_lowest_of_the_wall's_places": {"La in place of Hf": {"distances_to_the_nearest_counter_ions_Å": [2.23, 2.32, 2.38, 2.39, 2.46, 2.53, 2.53, 2.74], "Bader_charge": 2.14}, "furthest_move_of_a_host_atom": "O, by 0.39 Å"}}, "from_the_last_filled_level_to_the_first_empty_one_on_the_k-mesh_deep_in_A_deep_in_B_and_at_the_lowest_place_eV": {"about": "The charged sheet bends the bands across this cell, which can narrow these by 1 eV or more, and in a squat cell its images can widen them. So they're neither the crystal's gap nor a lone defect's level.", "r²SCAN+rVV10": [4.68, 4.68, 4.42], "HSE06": [5.77, 5.77, 5.5], "with_the_walls_and_no_defect": {"r²SCAN+rVV10": 4.94, "HSE06": 6.09}}, "structure_in_r²SCAN+rVV10": {"about": "The atoms within 3.9 Å of the defect at the lowest of the wall's places, in Å from it.", "atoms": ["La 0.000 0.000 0.000", "O -0.926 0.581 -1.940", "O -1.441 -1.234 1.332", "O 1.259 1.284 1.560", "O 1.938 -0.957 -1.008", "O 1.218 -1.641 1.374", "O -1.442 1.428 1.513", "O -0.909 -2.136 -1.016", "O 1.584 1.651 -1.512", "O -0.721 3.005 -0.861", "Hf 2.368 -0.180 2.530", "Hf -0.160 2.328 -2.671", "Hf 2.406 0.031 -2.643", "Hf -0.219 -2.582 2.480", "O -3.336 -0.856 -1.003", "Hf 2.463 -2.639 0.092", "Hf 2.457 2.645 0.097", "Hf -2.581 2.592 0.092", "Hf -2.586 -2.587 0.097", "O 0.588 -0.735 3.539", "Hf -2.692 -0.129 2.493", "Hf -0.141 2.687 2.537", "Hf -2.707 0.034 -2.684"]}, "run_times": ["r²SCAN+rVV10 relaxation of the unit cell in our DFT code, with starts or steps proposed by the learned potential PET-MAD, and its Berry phases (12 atoms): 73 s on 8 vCPUs (AMD EPYC).", "r²SCAN+rVV10 relaxations and elastic bands of a clean wall in our DFT code, with starts or steps proposed by the learned potential PET-MAD (108 atoms): 2,751 s on 8 vCPUs (AMD EPYC).", "r²SCAN+rVV10 single points in our DFT code, with a search for lower electronic states (108 atoms): 905 s on 8 vCPUs (AMD EPYC).", "r²SCAN+rVV10 relaxations and elastic bands of the clean wall in the defect's cell, in our DFT code, with starts or steps proposed by the learned potential PET-MAD (216 atoms): 2,625 s on 32 vCPUs (AMD EPYC).", "r²SCAN+rVV10 relaxations of the defect with the wall at one place, in our DFT code, with starts or steps proposed by the learned potential PET-MAD, 6 runs (216 atoms): 311 to 453 s each on 16 vCPUs (AMD EPYC).", "r²SCAN+rVV10 relaxations in our DFT code, where the defect's forms at the wall's places differed, from each other's (216 atoms): 939 s on 16 vCPUs (AMD EPYC).", "a search by the learned potential PET-MAD for forms of the defect with one anion moved far, and r²SCAN+rVV10 relaxations in our DFT code of any low ones, 6 runs: 140 to 230 s each on 16 vCPUs (Intel Xeon).", "r²SCAN+rVV10 elastic bands of one step of the wall, in our DFT code, with starts or steps proposed by the learned potential PET-MAD, 3 runs (216 atoms): 1,438 to 2,041 s each on 16 vCPUs (AMD EPYC).", "r²SCAN+rVV10 single points in our DFT code, with a search for lower electronic states, 2 runs (216 atoms): 1,195 to 2,476 s each on 16 vCPUs (AMD EPYC).", "r²SCAN relaxation of the unit cell in our DFT code, with starts or steps proposed by the learned potential PET-MAD, and its Berry phases (12 atoms): 61 s on 8 vCPUs (AMD EPYC).", "r²SCAN single points in our DFT code, with a search for lower electronic states, 2 runs (216 atoms): 1,281 to 2,220 s each on 16 vCPUs (AMD EPYC).", "PBEsol relaxation of the unit cell in our DFT code, with starts or steps proposed by the learned potential PET-MAD, and its Berry phases (12 atoms): 63 s on 8 vCPUs (AMD EPYC).", "PBEsol single points in our DFT code, with a search for lower electronic states, 2 runs (216 atoms): 302 to 588 s each on 16 vCPUs (AMD EPYC).", "LDA relaxation of the unit cell in our DFT code, with starts or steps proposed by the learned potential PET-MAD, and its Berry phases (12 atoms): 55 s on 8 vCPUs (AMD EPYC).", "LDA single points in our DFT code, with a search for lower electronic states, 2 runs (216 atoms): 310 to 500 s each on 16 vCPUs (AMD EPYC).", "HSE06 relaxation of the unit cell in our DFT code, with starts or steps proposed by the learned potential PET-MAD (12 atoms): 63 s on 8 vCPUs (AMD EPYC).", "HSE06 single points in our DFT code, with a search for lower electronic states, 2 runs (216 atoms): 168 to 318 s each on one H200."]}